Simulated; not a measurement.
{"formula": "BaZrO3", "space_group": "Pm-3m", "property": "point defect", "of": {"defect": "F on O's site"}, "method": {"name": "HSE06 supercell at one k-point, with the atoms held where r²SCAN left them after a search in PBEsol, and corrected for its size", "program": "VASP 6.6.1, with our DFT code for the band gap and the permittivities, and pydefect 0.10.1 for the correction", "known_error": "Twenty donors' levels were 0.13 eV from measured ones on average, but the eight deeper than 0.1 eV were 0.3 off and the worst 1.2."}, "notes": ["Charges from +1 to −1 were calculated, in a supercell of 60 atoms whose images lie 10.3 Å apart. There, at one mean-value k-point, away from Γ, VASP relaxed six defect structures with PBEsol, and then, with r²SCAN, the best at each charge that the defect held. A relaxation stops, often at its first step in the second functional, once it is predicted to gain under 4 meV more in the first or 8 meV in the second, and that gain is counted. One that runs out of steps may have up to 50 meV left. The size correction (after Kumagai and Oba) uses a static permittivity of 54.", "A DX centre isn't ruled out, since the search has missed that deep state of charge −1 in other such donors. Only the nearest neighbours are listed, so longer bonds may be left out.", "The remaining notes are on the crystal's structure and ground state.", "The gap in r²SCAN is typically 20 to 30% too narrow, by our tests."], "caution": "Some of these results are doubtful; see the notes after them.", "structure": {"cell": {"a": 4.205}, "sites": [["Ba", "1a", 0, 0, 0], ["Zr", "1b", 0.5, 0.5, 0.5], ["O", "3c", 0, 0.5, 0.5]], "relaxed_in": "r²SCAN", "starting_structure": "a measured one from the Crystallography Open Database"}, "values": {"host_band_gap_eV": 4.69, "stable_charges": [1, 0], "further_charges_may_be_stable": true, "transition_levels": [{"charges": "+1/0", "above_valence_band_eV": 4.69, "below_conduction_band_eV": 0.0, "kind": "shallow donor"}]}, "ground_state": {"method": "r²SCAN", "program": "our DFT code", "energy_above_hull_meV_per_atom": 0, "magnetic_order": "none"}, "notes_on_the_results": {"notes": ["VASP then ran HSE06 on two of the defect's structures and on the perfect cell, with the atoms held. Those are the states that were stable in r²SCAN or might become so, and the hybrid hasn't tested any other charge. The valence-band top is the perfect cell's highest level, moved by r²SCAN's step from its k-point to the true top, and the gap of 4.7 eV is HSE06's by our DFT code.", "As the Fermi level rises through the gap, the defect's charge goes from +1 to 0. (+1/0) is shallow: no deeper state of its electron was found, and a hydrogen-like model with a calculated band mass of 0.69 free-electron masses binds it by under 0.01 eV. No negative state was found to be stable in the gap.", "Counting from the valence-band top, the study from r²SCAN's energies, in the same gap, has (+1/0) shallow, under 0.01 eV from the conduction-band bottom by a hydrogen-like model.", "At a charge of +1, it has 2 Zr at 2.24 Å and 4 Ba at 3.01 Å, where O had 2 Zr at 2.10 Å and 4 Ba at 2.97 Å.", "In HSE06 some of the charge is in a band at a charge of 0, so that state is left out.", "These further numbers aren't settled. A state at a charge of 0 isn't counted, since some of the charge is in a band. If it is counted, then by HSE06's own states, at +1 and 0, (+1/0) lies 0.29 eV inside the conduction band. The energy of so spread an electron depends on the cell. At its one k-point, the perfect crystal's lowest empty level lies 0.48 eV above the conduction-band bottom, and the electron gains up to 0.15 eV by exchange with itself.", "A shallow level's depth isn't the hybrid's own, since the model takes its mass and permittivity from the study in r²SCAN. HSE06 often makes so wide a gap too narrow, by a few tenths of an eV or, in the widest, by over 2 eV, so levels may lie further from one edge or both than is given, and one just inside the true gap may be missed."]}, "run_times": {"this_property": ["Our DFT code, r²SCAN single point (5 atoms, 128 k-points): 2 s on 4 vCPUs (AMD EPYC).", "Our DFT code, HSE06 single point with band energies (5 atoms, 5×5×5 k-mesh, bands at 1 k-point): 8 s on 16 vCPUs (AMD EPYC).", "Our DFT code, r²SCAN single point with band energies (5 atoms, 256 k-points, bands at 4 k-points): 4 s on 4 vCPUs (AMD EPYC).", "Our DFT code, r²SCAN DFPT Γ-point phonons, permittivity and Born charges with their ground state (5 atoms, 128 k-points, 128-point k-mesh for the density and further k-points of its own for the field's response): 17 s on 4 vCPUs (AMD EPYC).", "pydefect, finite-size charge corrections, 7 runs: 2 to 3 s each on 4 vCPUs (AMD EPYC), summing to 16 s.", "Its runs, timed or not, include those on the perfect crystal, and the semilocal search for the defect's structures."]}}